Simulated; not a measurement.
{"formula": "Pb2ThF8", "space_group": "C2/m", "property": "spin–orbit splittings at the band edges", "method": {"name": "r²SCAN with spin–orbit coupling", "program": "dft", "known_error": "In our tests on 11 semiconductors with no atom heavier than tellurium, r²SCAN's split-off energies were typically 5% under the measured ones (in Carrier and Wei, arXiv:cond-mat/0403409), while its gaps are usually too narrow, and its spin splittings have had only one test against measurement (Sakano et al., arXiv:1205.3005)."}, "notes": ["The bands, and so the gap, were made self-consistent with spin–orbit coupling, with no atom moved.", "The crystal has an inversion, which with time reversal keeps every level twofold, so no band's spins are split.", "Coordinates of k are in the reciprocal axes of the conventional cell.", "The remaining notes are on the crystal's structure and ground state.", "Without spin–orbit coupling, the gap in r²SCAN+rVV10 of a halide of Tl or Pb is typically about 10% too narrow.", "With spin–orbit coupling a gap in r²SCAN+rVV10 is usually too narrow, so it needn't be nearer the real one than the gap without."], "caution": "The crystal's structure or ground state is in some doubt; see the notes after the results.", "structure": {"cell": {"a": 14.52, "b": 4.099, "c": 5.787, "beta": 111.51}, "sites": [["Pb", "4i", 0.3162, 0, 0.3239], ["Th", "2a", 0, 0, 0], ["F", "4i", 0.0967, 0, 0.4104], ["F", "4i", 0.1501, 0, 0.9509], ["F", "4i", 0.2914, 0, 0.7032], ["F", "4i", 0.4823, 0, 0.1962]], "relaxed_in": "r²SCAN+rVV10", "starting_structure": "a calculated one from the Alexandria database"}, "values": {"r²SCAN_gap_without_the_coupling_eV": 5.65, "r²SCAN_gap_with_the_coupling_eV": 5.18, "valence_top_at": "near k = (0.97, 0.37, −0.49)", "conduction_bottom_at": "near k = (0.58, 0, −0.58)", "valence_spin_splitting_meV": 0, "valence_spin_splitting_coefficient_α_eV_Å": 0, "conduction_spin_splitting_meV": 0, "conduction_spin_splitting_coefficient_α_eV_Å": 0}, "ground_state": {"method": "r²SCAN+rVV10", "program": "dft", "energy_above_hull_meV_per_atom": 38, "magnetic_order": "none"}, "notes_on_the_results": {"notes": ["Without the coupling, neither edge is a threefold level that lies clear of the other bands, so no split-off energy is given.", "The remaining notes are on the crystal's structure and ground state.", "The crystal lies 38 meV per atom above another structure of this formula, one from our own calculations in space group P-1."]}, "run_times": {"this_property": ["r²SCAN single point, 2 runs (11 atoms): 7 s (64 k-points) and 19 s (243 k-points) on 4 vCPUs (Intel Xeon).", "r²SCAN single point with band energies, 3 runs (11 atoms, 64 k-points): from 9 s (bands at 33 k-points) to 20 s (bands at 112 k-points) on 4 vCPUs (Intel Xeon), summing to 47 s.", "r²SCAN+SOC single point with band energies (11 atoms, 64 k-points, with a search for the band edges over many further k-points): 10 s on 16 vCPUs (Intel Xeon).", "Together these used 7.5 vCPU-minutes."]}}